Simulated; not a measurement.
{"formula": "C2H5O5P", "space_group": "P2_12_12_1", "property": "refractive index and optical absorption", "method": {"name": "r²SCAN+rVV10 by independent particles, moved to HSE06's gap, without excitons, local fields, phonons or spin–orbit coupling", "program": "dft", "known_error": "In our tests on three crystals of molecules or rare-gas atoms the refractive index was 6 to 9% too high, partly because their relaxed cells are denser than the measured ones."}, "notes": ["Local fields, which are strong in a molecule or a molecular ion, would lower the index most along its bonds, and can halve the birefringence, though they hardly changed a carbonate's.", "The onsets rest on HSE06's gap, which is too narrow in such crystals, and leave out excitons, which lower a real edge and so take back much of that error, or reverse it. In our two tests, that gap lay 0.3 and 0.4 eV above the measured edge of absorption.", "Coordinates of k are in the reciprocal axes of the conventional cell.", "The remaining notes are on the crystal's structure and ground state.", "In a crystal of molecules, the gap in r²SCAN+rVV10 was typically 35 to 45% narrower than by G₀W₀ in our tests."], "structure": {"cell": {"a": 5.867, "b": 7.577, "c": 10.268}, "sites": [["C", "4a", 0.1641, 0.2501, 0.1057], ["C", "4a", 0.1626, 0.3262, 0.2407], ["H", "4a", -0.0008, 0.2956, 0.287], ["H", "4a", 0.126, 0.1184, 0.7779], ["H", "4a", 0.1426, 0.5349, 0.9873], ["H", "4a", 0.1598, 0.0326, 0.0104], ["H", "4a", 0.1813, 0.4694, 0.2367], ["P", "4a", 0.1187, 0.7641, 0.845], ["O", "4a", 0.1116, 0.2316, 0.7258], ["O", "4a", 0.1323, 0.6685, 0.9781], ["O", "4a", 0.1457, 0.9585, 0.8702], ["O", "4a", 0.1638, 0.3387, 0.0054], ["O", "4a", 0.1641, 0.0779, 0.1036]], "relaxed_in": "r²SCAN+rVV10", "starting_structure": "a measured one from the Crystallography Open Database"}, "values": {"refractive_index_at_long_wavelengths": 1.6, "electronic_permittivity": 2.55, "refractive_index_at_589_nm": 1.61, "refractive_index_at_589_nm_by_polarisation": {"along a": 1.52, "along b": 1.66, "along c": 1.64}, "birefringence_at_long_wavelengths": 0.136, "birefringence_at_589_nm": 0.141, "abbe_number": 72, "onset_of_direct_absorption_at_1_per_μm_eV": 7.29, "onset_above_band_gap_eV": 0.04, "onset_of_direct_absorption_at_10_per_μm_eV": 7.99, "direct_absorption_at_589_nm_per_μm": 0, "efficiency_of_an_ideal_solar_cell_0.5_μm_thick_by_direct_absorption_percent": 0.0}, "ground_state": {"method": "r²SCAN+rVV10", "program": "dft", "energy_above_hull_meV_per_atom": 110, "magnetic_order": "none"}, "notes_on_the_results": {"notes": ["Every transition is moved up by 1.38 eV, which makes the least direct gap 7.29 eV, as in HSE06. The band gap in HSE06 is 7.25 eV, and without phonons nothing is absorbed between the two.", "The transition across r²SCAN+rVV10's least direct gap, at a point near k = (0.2, 0, 0.33), is weak: its Kane energy 2|p|²/m is 0.04 eV, as a mean over polarisations (0.02 along a, 0.04 along b and 0.06 along c). Several states lie at each end, and the Kane energy is summed over those at one end. The first transition at that point whose mean Kane energy is 1 eV or more lies 0.88 eV higher.", "The polarisations' onsets lie close together: their spread, from where one reaches 1 per μm to where all do, is 0.01 eV.", "Up to 14 eV, the mean ε₂, smoothed by 0.1 eV, has peaks of 2.3 at 8.3 eV and 2.9 at 13.2 eV.", "The remaining notes are on the crystal's structure and ground state.", "Its volume ends 6% smaller than in the measured structure from which it began. The calculation leaves out thermal and zero-point expansion."]}, "run_times": {"this_property": ["HSE06 single point with band energies (52 atoms, 18 k-points, bands at 8 k-points): 38 s on 16 vCPUs (AMD EPYC).", "r²SCAN+rVV10 single point with independent-particle optics (52 atoms, 36 k-points, 18-point k-mesh for the optics, 220 bands, k·p interpolation between the k-points): 29 s on 16 vCPUs (AMD EPYC).", "r²SCAN+rVV10 single point with independent-particle optics (52 atoms, 36 k-points, 1 k-point for the optics, 87 empty bands): 23 s on 16 vCPUs (AMD EPYC).", "Together these used 24 vCPU-minutes."]}}